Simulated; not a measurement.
{"formula": "Cs2CaMnBr6", "space_group": "P-3m1", "property": "effective masses", "method": {"name": "r²SCAN+U+rVV10 without spin–orbit coupling or phonons, as the bare bands' conductivity masses, averaged over each edge's carriers at 300 K", "program": "The DFT code and BoltzTraP2 26.3.1"}, "notes": ["A carrier's mass is the harmonic mean over directions.", "The distance to the next band is the least at one k-point, among the states within 0.1 eV of the edge.", "The masses are averaged over magnetic domains.", "The moments are held in their order, which a real crystal may have lost at 300 K. Another order, even of nearly the same energy, can halve or double a heavy mass.", "These masses can depend strongly on the U, and with the same U two codes differed by a quarter in one of our tests. Real carriers in such a crystal may hop as small polarons, which are left out.", "The remaining notes are on the crystal's structure and ground state.", "In our tests on five chlorides and bromides, the gap in r²SCAN with a U was up to 1.5 eV too narrow.", "r²SCAN+U+rVV10 can choose the wrong magnetic order, or give one to a crystal that really has none."], "caution": "Some of these results are doubtful; see the notes after them.", "values": {"electron_mass_mₑ": 11, "electron_masses_by_direction_mₑ": {"in the ab plane": 8.3, "along c": 42}, "electron_density_of_states_mass_mₑ": 5.9, "effective_density_of_conduction_states_at_300_K_per_cm3": 3.6e+20, "distance_to_the_next_conduction_band_of_its_spin_eV": 0.34, "hole_mass_mₑ": 2.1, "hole_masses_by_direction_mₑ": {"in the ab plane": 1.4, "along c": 39}, "hole_density_of_states_mass_mₑ": 4.6, "effective_density_of_valence_states_at_300_K_per_cm3": 2.5e+20, "distance_to_the_next_valence_band_of_its_spin_eV": 0.1}, "structure": {"cell": {"a": 7.641, "c": 6.744}, "sites": [["Cs", "2d", "1/3", "2/3", 0.262], ["Ca", "1a", 0, 0, 0], ["Mn", "1b", 0, 0, 0.5], ["Br", "6i", 0.1665, 0.8335, 0.7337]], "relaxed_in": "r²SCAN+U+rVV10 (U = 1.7 eV on Mn)", "starting_structure": "a calculated one from the Alexandria database"}, "ground_state": {"method": "r²SCAN+U+rVV10", "program": "dft", "energy_above_hull_meV_per_atom": 16, "magnetic_order": "antiferromagnetic"}, "notes_on_the_results": {"notes": ["The magnetic cell is twice as large as the crystal's primitive cell. That folds the bands, so the next band can be the same one, brought from another wavevector."], "on_the_method": {"known_error": "We have no test on magnets or on bands as narrow as its electrons', whose masses depend strongly on the functional and the U, and whose real carriers often hop as small polarons."}}, "run_times": {"this_property": ["r²SCAN+U+rVV10 single point with band energies, 5 runs (20 atoms, 72 k-points, spin-polarised): from 36 s (bands at 32 k-points) to 1.9 min (bands at 320 k-points) on 16 vCPUs (AMD EPYC), summing to 6.5 min.", "BoltzTraP2, band interpolation and Boltzmann transport (20 atoms, 12 bands, 453 irreducible k-points): 5 s on 4 vCPUs (AMD EPYC).", "Together these used 1.7 vCPU-hours."]}}